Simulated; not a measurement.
{"formula": "Ca2Cu2ThS5", "space_group": "C2/m", "property": "refractive index and optical absorption", "method": {"name": "r²SCAN by independent particles, moved to HSE06's gap, without excitons, local fields, phonons or spin–orbit coupling", "program": "dft", "known_error": "In our tests on 54 crystals with direct gaps over 1.2 eV, it missed the refractive index measured below the gap by 3% on average, while Abbe numbers were about a quarter too high, and absorption near the edge was often only half the measured."}, "notes": ["The onsets share the error of HSE06's gap. In our tests on 80 compounds of Cu or Ag, HSE06 missed the measured gap by 0.35 eV on average, and was usually too narrow.", "Coordinates of k are in the reciprocal axes of the conventional cell.", "The remaining notes are on the crystal's structure and ground state.", "r²SCAN puts Cu's and Ag's filled d levels too high, so such a compound's gap is typically 0.6 to 1.1 eV too narrow, and can close."], "caution": "Some of these results are doubtful; see the notes after them.", "structure": {"cell": {"a": 12.487, "b": 3.913, "c": 9.412, "beta": 111.92}, "sites": [["Ca", "4i", 0.1589, 0, 0.6692], ["Cu", "4i", 0.4351, 0, 0.7008], ["Th", "2a", 0, 0, 0], ["S", "2d", 0, 0.5, 0.5], ["S", "4i", 0.1669, 0, 0.3003], ["S", "4i", 0.3852, 0, 0.0995]], "relaxed_in": "r²SCAN", "starting_structure": "a guess, made by putting other elements into a structure that a learned potential had relaxed, and scaling its cell"}, "values": {"refractive_index_at_long_wavelengths": 2.54, "electronic_permittivity": 6.44, "refractive_index_at_589_nm": 2.78, "refractive_index_at_589_nm_by_polarisation": {"at 47° from a": 2.7, "along b": 2.79, "at 25° from c": 2.86}, "birefringence_at_long_wavelengths": 0.124, "birefringence_at_589_nm": 0.162, "abbe_number": null, "onset_of_direct_absorption_at_1_per_μm_eV": 1.92, "onset_above_band_gap_eV": 0.19, "onset_of_direct_absorption_at_10_per_μm_eV": 3.31, "direct_absorption_at_589_nm_per_μm": 1.7, "efficiency_of_an_ideal_solar_cell_0.5_μm_thick_by_direct_absorption_percent": 19.9}, "ground_state": {"method": "r²SCAN", "program": "dft", "energy_above_hull_meV_per_atom": 58, "magnetic_order": "none"}, "notes_on_the_results": {"notes": ["Every transition is moved up by 0.57 eV, which makes the least direct gap 1.90 eV, as in HSE06. The band gap in HSE06 is 1.72 eV, and without phonons nothing is absorbed between the two.", "The transition across r²SCAN's least direct gap, at the zone-boundary point k = (1, 0, 0), is weak: its Kane energy 2|p|²/m is 0.47 eV, as a mean over polarisations. The first transition at that point whose mean Kane energy is 1 eV or more lies 1.54 eV higher.", "Some polarisation reaches 1 per μm at 1.90 eV, and at 2.26 eV all of them do, a spread of 0.35 eV. The first polarisation lies at 26° from c and the last at 42° from c, 69° apart.", "Up to 9 eV, the mean ε₂, smoothed by 0.1 eV, has peaks of 0.91 at 2.4 eV, 7.1 at 4.6 eV and 7.3 at 7.5 eV.", "Light of 589 nm lies above the direct gap, so the index there is the real part of a complex one, which we haven't tested and which can change fast with the wavelength. The mean index rises by 0.0158 from 656 to 486 nm, for an Abbe number of 112.9, which doesn't count, since the crystal absorbs at or near those wavelengths.", "Sunlight (AM1.5G) offers 21.8 mA/cm² above the band gap of 1.72 eV, of which a film 500 nm thick on a mirror, with no reflection at its front, absorbs 15.3 by direct transitions. With only the radiative loss of a perfect absorber with that gap, a film's efficiency would be 19.9%."]}, "run_times": {"this_property": ["HSE06 single point with band energies (10 atoms, 100 k-points, bands at 4 k-points): 38 s on 16 vCPUs (Intel Xeon).", "r²SCAN single point with independent-particle optics (10 atoms, 108 k-points, 113 bands, k·p interpolation between the k-points): 90 s on 4 vCPUs (Intel Xeon).", "r²SCAN single point with independent-particle optics (10 atoms, 108 k-points, 1 k-point for the optics, 37 empty bands): 28 s on 4 vCPUs (Intel Xeon).", "Together these used 18 vCPU-minutes."]}}